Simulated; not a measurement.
{"formula": "BaPd2As2", "space_group": "I4/mmm", "property": "the elastic constants, and the bulk, shear and Young's moduli, in HSE06+D3", "method": {"name": "small strains in HSE06, starting from the crystal as relaxed in HSE06+D3", "program": "dft", "run_in": "HSE06+D3", "as_run": ["The DFT code strained the relaxed crystal in HSE06+D3. Its stresses are corrected for a coarse k-mesh by runs of r²SCAN+rVV10. r²SCAN+rVV10 has next to no gap there, so a second coarse mesh checks that correction."], "in_general": "The crystal is relaxed in HSE06, with D3 dispersion if its ground state is in HSE06+D3 or has layers, chains or molecules, and strained slightly along each independent direction, in its magnetic order. Each cell's atoms are relaxed on a coarse k-mesh, and r²SCAN's change of stress on a fine one corrects for that, except in magnetic, correlated or nearly gapless insulators. The moduli are Hill's means at 0 K. The DFT code relaxes the crystal and each strained cell's atoms, and gives the stresses. Our own scripts combine them and fit the constants.", "caveats": ["Those differ slightly, which adds to the error of any difference between the runs, and can by itself fail a check."]}, "notes": ["The DFT code strained the relaxed crystal in HSE06+D3. Its stresses are corrected for a coarse k-mesh by runs of r²SCAN+rVV10. r²SCAN+rVV10 has next to no gap there, so a second coarse mesh checks that correction."], "structure": {"cell": {"a": 4.41, "c": 10.126}, "sites": [["Ba", "2a", 0, 0, 0], ["Pd", "4d", 0, 0.5, 0.25], ["As", "4e", 0, 0, 0.3765]], "relaxed_in": "HSE06+D3", "starting_structure": "a calculated one from the Materials Project"}, "values": {"bulk_modulus_in_HSE06+D3_in_GPa": 102, "shear_modulus_in_HSE06+D3_in_GPa": 48, "Young's_modulus_in_HSE06+D3_in_GPa": 125}, "notes_on_the_results": {"notes": ["Elastic constants in GPa (atoms relaxed under strains of about 2%, x along a and y in the plane of a and b): C₁₁ = 167, C₁₂ = 56.6, C₁₃ = 79.8, C₃₃ = 155, C₄₄ = 58.0, C₆₆ = 40.2.", "A polycrystal, by Hill's mean: bulk modulus 102 GPa, shear modulus 48.4 GPa, Young's modulus 125 GPa, Poisson's ratio 0.30.", "With 243 k-points on the coarse mesh in place of 147, the bulk and shear moduli are 103 and 49.0 GPa, and single strains' stiffnesses move by up to 5%.", "Held at HSE06+D3's lattice and not its own, and with its atoms relaxed, r²SCAN+rVV10 gives a bulk modulus of 116 GPa and a shear modulus of 45.6 GPa."], "on_the_method": {"caveats": ["With 243 k-points on the coarse mesh in place of 147, the bulk and shear moduli are 103 and 49.0 GPa, and single strains' stiffnesses move by up to 5%."]}}, "run_times": {"this_calculation": ["r²SCAN+rVV10 relaxation in a fixed cell for the elastic constants, 5 runs (5 atoms, 15×15×15 k-mesh): from 51 s (3 steps) to 5.6 min (7 steps) on 16 vCPUs, summing to 14 min.", "HSE06+D3 relaxation in a fixed cell for the elastic constants, 4 runs (5 atoms, 147 k-points): from 61 s (3 steps) to 8.2 min (6 steps) on 16 vCPUs, summing to 13 min.", "r²SCAN+rVV10 single point for the elastic constants, 8 runs (5 atoms): from 7 s (147 k-points) to 10 s (243 k-points) on 4 vCPUs (Intel Xeon), summing to 70 s.", "r²SCAN+rVV10 single point for the elastic constants, 4 runs (5 atoms, 15×15×15 k-mesh): 18 to 22 s each on 16 vCPUs (AMD EPYC), summing to 83 s.", "HSE06+D3 single point for the elastic constants, 4 runs (5 atoms, 243 k-points): 73 s to 1.9 min each on 16 vCPUs, summing to 6.2 min.", "Together these used 9.3 vCPU-hours."]}}